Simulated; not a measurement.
{"formula": "CrVMo2O6", "space_group": "R3", "property": "magnetic ground state among collinear orders", "method": {"name": "r²SCAN+U (U = 1 eV on Cr, 1 eV on V and 2.7 eV on Mo)", "program": "our DFT code", "known_error": "On oxides and halides with a U in our tests, it told rightly whether a magnet has a net moment or is an antiferromagnet in 158 of 184, missed measured ordered moments by 0.3 μB on average, and gave an order to 10 of 11 that really have none. Its competing phases and elements may have used one too. Put on one zero, their energies agreed within 0.13 meV per atom in nine of ten, but about one magnetic run in fifty ended in another state."}, "notes": ["The moments are spins alone, and a site's is that within a sphere whose radius is about 0.4 of its atom's shortest bond. That holds only a third to three quarters of a 4d or 5d ion's spin.", "A label such as Mo1 counts that element's sites, in the structure's order.", "In r²SCAN+U, our DFT code puts Mo₂O₃, of which our lists have no measured sample, 0.2 eV per Mo below a mixture of Mo and MoO₂, with the metal at its fitted energy. VASP, whose U acts on other orbitals, puts it 0.1 eV above. So the energy of a reaction in which trivalent Mo changes its valence is unsure by a few tenths of an eV per Mo, which can bear on the energy above the hull.", "The gap in r²SCAN+U may be too narrow, but a U on Mo or W can also open a gap in a crystal that is really a metal."], "caution": "Some of these results are doubtful; see the notes after them.", "values": {"magnetic_order": "antiferromagnetic", "kind_of_order_is_decided_in_this_method": false, "net_moment_μB_per_formula_unit": 0.0, "site_moments_μB": {"Cr": [2.43, -2.43], "V": [1.48, -1.48], "Mo1": [1.7, -1.7], "Mo2": [1.66, -1.66]}, "list_of_orders": [{"order": "the ground state's order (spins opposed in none of the Mo2–V pairs at 2.82 Å, all of the Cr–Mo1 pairs at 2.82 Å, all of the Cr–Mo2 pairs at 3.07 Å, none of the Cr–V pairs at 3.81 Å and all at 3.83 Å)", "energy_meV_per_magnetic_atom": -57}, {"order": "Cr and V opposed to Mo (spins opposed in all of the Mo2–V pairs at 2.82 Å, all of the Cr–Mo1 pairs at 2.82 Å, all of the Cr–Mo2 pairs at 3.07 Å, none of the Cr–V pairs at 3.81 Å and none at 3.83 Å)", "energy_meV_per_magnetic_atom": -57}, {"order": "spins opposed in none of the Mo2–V pairs at 2.82 Å, none of the Cr–Mo1 pairs at 2.82 Å, all of the Cr–Mo2 pairs at 3.07 Å, all of the Cr–V pairs at 3.81 Å and all at 3.83 Å", "energy_meV_per_magnetic_atom": -50}, {"order": "Cr opposed to V and Mo (spins opposed in none of the Mo2–V pairs at 2.82 Å, all of the Cr–Mo1 pairs at 2.82 Å, all of the Cr–Mo2 pairs at 3.07 Å, all of the Cr–V pairs at 3.81 Å and all at 3.83 Å)", "energy_meV_per_magnetic_atom": -28}, {"order": "Cr and Mo opposed to V (spins opposed in all of the Mo2–V pairs at 2.82 Å, none of the Cr–Mo1 pairs at 2.82 Å, none of the Cr–Mo2 pairs at 3.07 Å, all of the Cr–V pairs at 3.81 Å and all at 3.83 Å)", "energy_meV_per_magnetic_atom": -14.8}, {"order": "parallel spins", "energy_meV_per_magnetic_atom": 0}]}, "structure": {"cell": {"a": 5.167, "c": 14.234}, "sites": [["Cr", "3a", 0, 0, 0], ["V", "3a", 0, 0, 0.4971], ["Mo", "3a", 0, 0, 0.1941], ["Mo", "3a", 0, 0, 0.6923], ["O", "9b", 0.0112, 0.3705, 0.2615], ["O", "9b", 0.0219, 0.7051, 0.0935]], "relaxed_in": "r²SCAN+U (U = 1 eV on Cr, 1 eV on V and 2.7 eV on Mo)", "starting_structure": "a calculated one from the Alexandria database"}, "ground_state": {"method": "r²SCAN+U", "program": "our DFT code", "energy_above_hull_meV_per_atom": 29}, "notes_on_the_results": {"notes": ["By their coarse meshes of k-points, the list's energies can be several meV off.", "The magnetic order is undecided, since the lowest states are too close to rank with confidence. One of them has a net moment of 1.0 μB per formula unit, and the values are for another. Spins are opposed in all of the Cr–Mo1 pairs at 2.76 Å and in none of the Mo2–V pairs at 2.78 Å.", "This is the lowest state found from 33 collinear starts. The list's distances and energies, per Cr or V or Mo atom, are from rougher runs with fewer k-points, on the structure relaxed from parallel spins. With the two compared states relaxed and with the full k-points, this state lies 79 meV per Cr or V or Mo atom below parallel spins. The list leaves out further states, from −49 up.", "The electrons with a U may settle in several states, and this is the lowest that a search found in this cell."]}}